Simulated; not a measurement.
{"formula": "Sr2Cu2GaAlO7", "space_group": "Ima2", "property": "magnetic ground state among collinear orders", "method": {"name": "r²SCAN", "program": "dft", "known_error": "On insulators without a U in our tests, it told rightly whether a magnet has a net moment or is an antiferromagnet in 124 of 135, missed measured ordered moments by 0.4 μB on average, and gave an order to 9 of 22 that really have none. Its competing phases and elements may have used any of our builds. Put on one zero, their energies agreed within 0.13 meV per atom in nine of ten, but about one magnetic run in fifty ended in another state."}, "notes": ["The moments are spins alone, and a site's is that within a sphere whose radius is about 0.4 of its atom's shortest bond."], "caution": "Some of these results are doubtful; see the notes after them.", "values": {"magnetic_order": "antiferromagnetic", "kind_of_order_is_decided_in_this_method": true, "net_moment_μB_per_formula_unit": 0.0, "site_moments_μB": {"Cu": [0.54, -0.54]}, "list_of_orders": [{"order": "spins opposed in all of the Cu–Cu pairs at 2.69 Å, all at 3.74 Å, all at 3.76 Å and all at 8.72 Å", "energy_meV_per_magnetic_atom": -122}, {"order": "the ground state's order (spins opposed in all of the Cu–Cu pairs at 2.69 Å, all at 3.74 Å, all at 3.76 Å and none at 8.72 Å)", "energy_meV_per_magnetic_atom": -122}, {"order": "spins opposed in none of the Cu–Cu pairs at 2.69 Å, all at 3.74 Å, all at 3.76 Å and all at 8.72 Å", "energy_meV_per_magnetic_atom": -117}, {"order": "spins opposed in none of the Cu–Cu pairs at 2.69 Å, all at 3.74 Å, all at 3.76 Å and none at 8.72 Å", "energy_meV_per_magnetic_atom": -117}, {"order": "parallel spins (0.4 μB on Cu)", "energy_meV_per_magnetic_atom": 0}]}, "structure": {"cell": {"a": 22.822, "b": 5.346, "c": 5.256}, "sites": [["Sr", "8c", 0.1494, 0.0139, 0], ["Cu", "8c", 0.059, 0.501, 0.009], ["Ga", "4b", 0.25, 0.5693, 0.9582], ["Al", "4a", 0, 0, 0.0088], ["O", "4b", 0.25, 0.6076, 0.601], ["O", "8c", 0.0539, 0.1789, 0.1878], ["O", "8c", 0.0546, 0.6776, 0.3321], ["O", "8c", 0.1741, 0.0321, 0.52]], "relaxed_in": "r²SCAN", "starting_structure": "a calculated one from the Alexandria database"}, "ground_state": {"method": "r²SCAN", "program": "dft", "energy_above_hull_meV_per_atom": 78}, "notes_on_the_results": {"notes": ["By their coarse meshes of k-points, the list's energies can be several meV off.", "Spins are opposed in all of the Cu–Cu pairs at 2.69 Å and in all at 3.74 Å. The pairs that O bridges at over 140° are Cu–O–Cu at 3.74 Å (147°) and 3.76 Å (148°), all opposed.", "This is the lowest state found from 13 collinear starts. The list's distances and energies, per Cu, are from rougher runs with fewer k-points, on the structure relaxed from parallel spins. With the full k-points, and relaxed only where that promised a gain, this state lies 124 meV per Cu below parallel spins. Relaxing this order promised next to no gain, so its structure is the one to which the parallel start relaxed. The list leaves out further states, from −61 up. In the list, the state at 0 is a metal.", "Without a U, the gap in r²SCAN of a compound with moments on an open d shell can be several times too narrow."]}}